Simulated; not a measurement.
{"formula": "ZnSnP2", "space_group": "I-42d", "property": "relaxed structure and ground state", "method": {"name": "SCAN", "program": "VASP 6.6.1", "in_general": "The crystal is relaxed with density functional theory in VASP, a plane-wave PAW code, using SCAN, a meta-GGA functional, with spin. DFT starts from a learned potential's guess (PET-MAD or PET-OMat) where that lies near the starting structure, and from the starting structure too where the guess goes far. A few collinear magnetic orders are tried wherever a moment survives, and the relaxation keeps the starting symmetry unless such an order lowers it. All this is at 0 K, for perfectly ordered crystals, without zero-point energy, spin–orbit coupling, a Hubbard U or long-range dispersion forces. VASP gives the energies, forces and stresses, and our own optimiser moves the atoms and the cell, with the stress corrected for the finite cutoff."}, "structure": {"cell": {"a": 5.636, "c": 11.296}, "sites": [["Zn", "4a", 0, 0, 0], ["Sn", "4b", 0, 0, 0.5], ["P", "8d", 0.2272, 0.25, 0.125]], "relaxed_in": "SCAN", "starting_structure": "a calculated one from the Materials Project", "before_relaxation": {"space_group": "I-42d", "cell": {"a": 5.648, "c": 11.324}, "sites": [["Zn", "4a", 0, 0, 0], ["Sn", "4b", 0, 0, 0.5], ["P", "8d", 0.2286, 0.25, 0.125]]}}, "values": {"volume_Å3_per_atom": 22.42, "density_g_per_cm3": 4.56, "formation_energy_eV_per_atom": -0.227, "band_gap_eV": 1.16, "least_direct_gap_eV": 1.16, "magnetic_order": "none"}, "notes_on_the_results": {"notes": ["Relaxed ZnSnP₂: space group I-42d, 8 atoms in the primitive cell, 22.42 Å³ per atom, 4.56 g/cm³", "Neighbours: Zn has 4 P at 2.37 Å [ZnP₄ tetrahedron]. Sn has 4 P at 2.52 Å [SnP₄ tetrahedron]. P has 2 Zn at 2.37 Å and 2 Sn at 2.52 Å. The shortest Zn–Sn distance is 3.98 Å, Zn–Zn 3.99 Å and Sn–Sn 3.99 Å.", "Formation energy: −0.227 eV per atom, from hcp Zn (space group P6_3/mmc), grey Sn (space group Fd-3m) and black P (space group Cmce; measured enthalpies usually start from red P or else from white P, which lies higher).", "Magnetism: no moments survive from a start with parallel spins.", "Band gap (SCAN): 1.16 eV, direct, at Γ."]}, "run_times": {"this_calculation": ["VASP, SCAN single point, 2 runs (8 atoms): 4.2 min (32 k-points, spin-polarised, light settings) and 5.1 min (147 k-points) on 4 vCPUs (AMD EPYC).", "The learned potential PET-OMat, finite-difference Hessian to precondition DFT's relaxation (8 atoms): 13 s on 4 vCPUs (AMD EPYC).", "VASP, SCAN relaxation (8 atoms, 32 k-points, 3 steps): 4.0 min on 16 vCPUs (Intel Xeon).", "VASP, SCAN single point with band energies (8 atoms, 75 k-points, bands at 54 k-points): 4.8 min on 16 vCPUs (AMD EPYC).", "Together these used 3.0 vCPU-hours."]}}